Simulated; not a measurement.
{"formula": "ZrAgAuIn", "space_group": "F-43m", "property": "plasma frequency and Fermi velocity", "method": {"name": "r²SCAN", "program": "The DFT code and BoltzTraP2 26.3.1", "known_error": "In our tests on 28 metals, its plasma frequencies missed the measured ones by 13% in the median and were mostly too high, most of all in the magnets Fe and FeSn, at 1.7 and 2.6 times the measured."}, "notes": ["BoltzTraP2 interpolated the bands from 104 irreducible k-points. The sums over the Fermi surface are at 300 K, without spin–orbit coupling. The plasma frequency is Drude's, unscreened. All electrons are taken to have one mean free path λ, which isn't calculated. Correlations that make electrons heavier are left out."], "values": {"plasma_frequency_eV": 4.95, "rms_fermi_velocity_1e5_m_per_s": 7.22, "resistivity_times_mean_free_path_1e-16_ohm_m2": 14.7}, "structure": {"cell": {"a": 6.76}, "sites": [["Zr", "4a", 0, 0, 0], ["Ag", "4c", 0.25, 0.25, 0.25], ["Au", "4d", 0.75, 0.75, 0.75], ["In", "4b", 0.5, 0.5, 0.5]], "relaxed_in": "r²SCAN", "starting_structure": "a calculated one from the Open Quantum Materials Database"}, "ground_state": {"method": "r²SCAN", "program": "dft", "energy_above_hull_meV_per_atom": 112, "magnetic_order": "none"}, "notes_on_the_results": {"notes": ["On their own k-mesh, these sums have 0.35 states per eV and atom at the Fermi level."]}, "run_times": {"this_property": ["r²SCAN single point with band energies, 3 runs (4 atoms, 8×8×8 k-mesh): from 7 s (bands at 45 k-points) to 23 s (bands at 320 k-points) on 4 vCPUs (AMD EPYC), summing to 38 s.", "BoltzTraP2, band interpolation and Boltzmann transport, 2 runs (4 atoms, 2 bands): 7 s (104 irreducible k-points) and 8 s (45 irreducible k-points) on 4 vCPUs (AMD EPYC).", "Together these used 3.5 vCPU-minutes."]}}